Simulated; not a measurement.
{"material": "amorphous Hf₈₅Al₁₅ oxide", "nominal_atomic_percent": {"Al": 5.13, "Hf": 29.06, "O": 65.81}, "how_its_cells_were_made": "The learned potential PET-MAD-S 1.6 cooled 6 melts of about 100 atoms (starting temperature 4300 to 4500 K) at 94 to 280 K/ps, with its pressure corrected to DFT's, to 45% of their starting temperature, and then to 300 K in a few ps. VASP, in r²SCAN+rVV10 without spin, then relaxed each glass's atoms and volume at 0 K. Springs kept the hot anions from pairing. So fast a quench leaves more disorder than a real glass has, and the composition may really crystallise or unmix.", "cell": "Number 5 of 6. One cell's values scatter about the glass's.", "atoms_in_the_cell": {"Al": 6, "Hf": 29, "O": 67}, "structure": {"method": "A learned potential's quench, last relaxed in r²SCAN+rVV10 by our DFT code.", "cubic_cell_side_angstrom": 10.759, "positions_angstrom": {"Al": [[8.55, 8.39, 5.95], [7.72, 5.86, 4.31], [5.68, 10.2, 4.76], [3.14, 10.05, 1.26], [5.93, 7.74, 5.81], [3.5, 5.57, 6.16]], "Hf": [[3.23, 4.16, 2.85], [9.3, 3.9, 6.62], [7.27, 6.42, 8.77], [0.19, 9.89, 0.54], [5.79, 1.77, 1.87], [7.19, 2.34, 4.64], [2.03, 3.87, 8.18], [5.16, 7.47, 2.74], [8.11, 9.8, 3.01], [8.75, 7.04, 1.1], [9.19, 2.06, 1.91], [1.36, 6.91, 10.32], [1.33, 1.46, 3.09], [10.16, 4.7, 3.33], [5.91, 3.43, 8.04], [5.75, 0.25, 7.69], [2.6, 9.69, 4.75], [4.29, 5.81, 10.33], [3.09, 2.13, 0.09], [0.32, 6.77, 5.6], [9.83, 0.35, 5.51], [2.43, 0.7, 7.49], [1.63, 6.93, 2.59], [7.78, 1.06, 10.03], [3.78, 8.4, 7.86], [10.18, 9.58, 8.22], [6.11, 8.74, 0.01], [4.08, 2.65, 5.58], [10.01, 4.18, 10.19]], "O": [[3.9, 10.3, 8.58], [9.91, 3.95, 1.44], [1.8, 7.86, 4.5], [7.04, 8.93, 4.82], [10.7, 6.51, 0.96], [10.53, 3.58, 8.16], [4.48, 8.92, 4.21], [6.13, 6.57, 4.38], [1.69, 8.52, 1.24], [2.73, 2.53, 3.95], [0.96, 5.11, 9.59], [4.45, 6.98, 6.49], [2.57, 10.51, 2.88], [8.63, 0.87, 3.86], [7.12, 1.76, 8.23], [7.46, 2.79, 2.61], [5.86, 5.07, 9.25], [3.66, 0.48, 5.68], [8.89, 2.07, 6.09], [1.95, 0.13, 0.21], [9.52, 10.46, 9.89], [8.86, 6.73, 5.29], [3.8, 4.56, 4.78], [6.35, 0.73, 5.77], [4.3, 0.69, 0.93], [1.38, 4.88, 2.89], [0.95, 0.28, 4.78], [3.96, 4.29, 7.31], [0.56, 8.61, 9.59], [1.85, 5.83, 6.71], [8.67, 5.59, 10.15], [8.67, 10.0, 6.92], [7.81, 4.66, 7.73], [8.21, 4.2, 4.7], [7.24, 7.49, 7.06], [10.65, 4.77, 5.42], [10.47, 2.64, 3.52], [2.05, 1.98, 9.06], [9.27, 2.32, 10.51], [5.54, 6.45, 1.0], [6.06, 3.38, 6.08], [7.84, 0.44, 1.28], [10.66, 6.68, 3.59], [6.19, 0.04, 3.15], [3.01, 6.98, 9.14], [9.51, 8.85, 1.67], [4.55, 1.86, 7.71], [7.03, 8.32, 1.93], [6.5, 10.24, 9.51], [3.57, 6.38, 3.07], [7.85, 7.87, 10.18], [0.38, 0.27, 7.35], [1.88, 2.67, 1.49], [2.31, 9.27, 6.81], [9.48, 9.32, 4.58], [10.19, 7.92, 7.01], [4.41, 3.33, 1.45], [3.41, 3.97, 9.8], [4.43, 8.82, 1.23], [10.6, 0.58, 1.89], [6.36, 2.25, 10.72], [8.36, 5.84, 2.66], [2.68, 6.04, 0.82], [5.33, 9.26, 6.68], [5.4, 7.6, 9.29], [2.18, 2.52, 6.59], [5.28, 2.39, 3.86]]}}, "density": {"method": "The volume that VASP's r²SCAN+rVV10 gave after the learned potential's quench.", "known_error": "It was 4% from the measured density (root mean square) in 45 oxide glasses and dense films.", "g_per_cm3": 8.55}, "thermal_conductivity": {"method": "Calculated by the harmonic theory of Allen and Feldman, in r²SCAN+rVV10 without spin, by our plane-wave PAW DFT code. That relaxed the cell's atoms again at its volume, to 0.003 eV/Å, and found its force constants by perturbation theory, at 500 eV and Γ. They were interpolated to 4×4×4 wavevectors, with the long-ranged forces of the Born charges. A mode's diffusivity sums its couplings to the others by the heat flux, and we gave that sum's delta function a Gaussian's standard deviation of 1.2 meV, which is four spacings of the lower half of the modes. The modes have Bose–Einstein statistics, and the structure is frozen at every temperature. Anharmonicity, the long free paths of sound waves, any electrons' heat and a film's interfaces are left out.", "known_error": "It usually reads low, and it failed its check on films. For about 55 bulk oxide glasses at room temperature, it gave a median 0.8 of the measured value, and 0.65 to 1.1 for eight in ten. About a quarter of those were measured as diffusivities, which we multiplied by our own heat capacities. For 19 oxide and nitride films the median was 0.8 too, but that range was 0.5 to 1.6, and it predicted the changes between one laboratory's films no better than assuming none. In–Zn and In–Ga–Zn oxides read 0.45 to 0.75, and no oxide of Hf or Zr could be checked. Other temperatures are nearly unchecked, and the cold values can be much lower still, as Si₃N₄'s was at 100 K.", "at_300_k_w_per_m_k": 0.826, "along_x_y_and_z_at_300_k_w_per_m_k": [0.798, 0.831, 0.848], "by_temperature_w_per_m_k": {"100 K": 0.385, "150 K": 0.541, "200 K": 0.665, "250 K": 0.758, "300 K": 0.826, "400 K": 0.913, "500 K": 0.962, "600 K": 0.992}}, "dielectric_response": {"method": "Perturbation theory in r²SCAN+rVV10 by our DFT code, on a shifted 2×2×2 mesh, with the ions' part from the harmonic modes at Γ. One soft mode can dominate that part in a cell.", "known_error": "These weren't themselves checked against measurements. In 356 oxide cells both constants were a median 2% above those of a method in VASP, whose static constant erred by about 25% against measured oxides. That one was 1.6 to 1.8 times too high for five of nine films with much La or Zr, and only 0.4 to 0.6 of the four highest measured constants, those of Nb₂O₅, SrTa₂O₆, LaLuO₃ and a bismuth borate.", "electronic_dielectric_constant": 4.1, "static_dielectric_constant": 19.3, "mean_born_charges_e": {"Al": 3.01, "Hf": 4.91, "O": -2.39}}, "notes_on_the_results": {"remarks": ["1 of the 6 melts showed Bragg peaks at first, and ended amorphous only when cooled again, faster."]}, "run_times": ["r²SCAN+rVV10 relaxation, perturbation theory with a field and Allen–Feldman sums in our DFT code (102 atoms): 967 s on 16 vCPUs (AMD EPYC)."]}